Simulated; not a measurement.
{"formula": "BaSrP2O7", "space_group": "Pnma", "property": "electric field gradients and quadrupole couplings", "method": {"name": "r²SCAN", "program": "dft", "known_error": "In our tests on 74 crystals, 83 quadrupole couplings of various elements lay typically 10% from the measured ones, and within 25% four times in five, though small ones can be far off."}, "notes": ["The gradients are for atoms at rest. Vzz is the tensor's principal value of largest size. A coupling is the size of eQVzz/h, for the isotope's tabulated quadrupole moment Q (Stone, IAEA, INDC(NDS)-0833, 2021). A site's number counts its element's sites in the structure's order.", "The remaining notes are on the crystal's structure and ground state.", "The gap in r²SCAN is typically 20 to 30% too narrow, by our tests."], "structure": {"cell": {"a": 9.104, "b": 5.592, "c": 13.399}, "sites": [["Ba", "4c", 0.1571, 0.25, 0.2406], ["Sr", "4c", 0.1321, 0.25, 0.9115], ["P", "4c", 0.044, 0.25, 0.6787], ["P", "4c", 0.2884, 0.25, 0.5333], ["O", "4c", 0.1204, 0.25, 0.5699], ["O", "4c", 0.2826, 0.25, 0.4203], ["O", "4c", 0.3806, 0.25, 0.8419], ["O", "8d", 0.0932, 0.0275, 0.7353], ["O", "8d", 0.1354, 0.5254, 0.0724]], "relaxed_in": "r²SCAN", "starting_structure": "a guess, made by putting other elements into another crystal's structure, and relaxing or resizing it with learned potentials"}, "values": {"sites": {"Ba": {"Vzz_1e21_V_per_m2": -5.91, "asymmetry": 0.04, "isotope": "137Ba", "quadrupole_coupling_size_MHz": 33.7, "highest_NQR_line_MHz": 16.9}, "Sr": {"Vzz_1e21_V_per_m2": -4.76, "asymmetry": 0.05, "isotope": "87Sr", "quadrupole_coupling_size_MHz": 35.1, "highest_NQR_line_MHz": 5.85}, "P1": {"Vzz_1e21_V_per_m2": 5.58, "asymmetry": 0.15}, "P2": {"Vzz_1e21_V_per_m2": 5.0, "asymmetry": 0.17}, "O1": {"Vzz_1e21_V_per_m2": 13.1, "asymmetry": 0.41, "Vzz_axis": "at 23° to its shortest bond (to P)", "isotope": "17O", "quadrupole_coupling_size_MHz": 8.09, "highest_NQR_line_MHz": 2.36}, "O2": {"Vzz_1e21_V_per_m2": 7.5, "asymmetry": 0.17, "Vzz_axis": "along c (towards a neighbouring P)", "isotope": "17O", "quadrupole_coupling_size_MHz": 4.64, "highest_NQR_line_MHz": 1.38}, "O3": {"Vzz_1e21_V_per_m2": 7.9, "asymmetry": 0.01, "Vzz_axis": "towards a neighbouring P", "isotope": "17O", "quadrupole_coupling_size_MHz": 4.89, "highest_NQR_line_MHz": 1.47}, "O4": {"Vzz_1e21_V_per_m2": 7.64, "asymmetry": 0.18, "Vzz_axis": "towards a neighbouring P", "isotope": "17O", "quadrupole_coupling_size_MHz": 4.73, "highest_NQR_line_MHz": 1.41}, "O5": {"Vzz_1e21_V_per_m2": 7.59, "asymmetry": 0.09, "Vzz_axis": "towards a neighbouring P", "isotope": "17O", "quadrupole_coupling_size_MHz": 4.7, "highest_NQR_line_MHz": 1.41}}}, "ground_state": {"method": "r²SCAN", "program": "dft", "energy_above_hull_meV_per_atom": 0, "magnetic_order": "none"}, "notes_on_the_results": {"notes": ["By Löwdin's projections, O1's p orbital along the axis of Vzz holds 1.47 electrons, and the two across it 1.81 each on average; O3's p orbital along the axis of Vzz holds 1.56 electrons, and the two across it 1.77 each on average; O4's p orbital along the axis of Vzz holds 1.56 electrons, and the two across it 1.76 each on average. These counts move charge from anions to cations, so they compare only between sites with like neighbours, and to about 0.03 electron. In our tests such counts followed large changes of a gradient, but not always those of about 10%."]}, "run_times": {"this_property": ["r²SCAN single point with electric field gradients (44 atoms, 60 k-points): 20 s on 16 vCPUs (AMD EPYC).", "r²SCAN single point (44 atoms, 60 k-points): 33 s on 16 vCPUs (AMD EPYC).", "Together these used 14 vCPU-minutes."]}}